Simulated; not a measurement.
{"formula": "CsRbSiTeSe2", "space_group": "C2/m", "property": "relaxed structure and formation energy", "method": {"name": "r²SCAN+rVV10", "program": "dft"}, "notes": ["A learned potential took the relaxation's first steps, and DFT finished it. No distortion of lower symmetry was looked for, except any that an order of spins or orbitals brings, so the crystal may be unstable against one.", "The values with spin–orbit coupling rest on a further run, with no atom moved. All the others leave it out.", "The hull is built from a list of measured and predicted phases of these elements, in the same method. Most of those were relaxed by a learned potential and then loosely by DFT, which in a few left the potential's cell as it was.", "A label such as Se1 counts that element's sites, in the structure's order.", "Our list of phases has no other structure of this formula, so none was compared.", "The gap in r²SCAN+rVV10 is typically 20 to 30% too narrow, by our tests."], "structure": {"cell": {"a": 14.242, "b": 7.328, "c": 10.45, "beta": 126.08}, "sites": [["Cs", "4i", 0.2187, 0, 0.839], ["Rb", "4i", 0.4245, 0, 0.6381], ["Si", "4i", 0.1164, 0, 0.1781], ["Te", "4i", 0.108, 0, 0.4062], ["Se", "4g", 0, 0.2363, 0], ["Se", "4i", 0.2929, 0, 0.2346]], "relaxed_in": "r²SCAN+rVV10", "before_relaxation": {"source": "a calculated one from the Open Quantum Materials Database", "space_group": "C2/m", "cell": {"a": 14.766, "b": 7.478, "c": 10.778, "beta": 126.55}, "sites": [["Cs", "4i", 0.2068, 0, 0.8308], ["Rb", "4i", 0.4184, 0, 0.6249], ["Si", "4i", 0.1152, 0, 0.1723], ["Te", "4i", 0.1121, 0, 0.4001], ["Se", "4g", 0, 0.2342, 0], ["Se", "4i", 0.2874, 0, 0.2247]]}}, "values": {"formation_energy_eV_per_atom": -1.054, "energy_above_hull_meV_per_atom": 1, "cohesive_energy_eV_per_atom": 3.44, "band_gap_eV": 1.99, "gap_is_direct": false, "least_direct_gap_eV": 2.16, "density_g_per_cm3": 4.01, "volume_Å3_per_atom": 36.72, "magnetic_order": "none", "formation_energy_with_spin_orbit_eV_per_atom": -1.051, "band_gap_with_spin_orbit_eV": 1.93, "least_direct_gap_with_spin_orbit_eV": 2.04, "dimensions_of_bonding": 3, "is_polar": false, "nearest_neighbours_Å": {"Si–Se": 2.22, "Si–Te": 2.46, "Rb–Se": 3.41, "Cs–Se": 3.61}, "neighbours": {"Cs": "5 Se (1 at 3.61, 2 at 3.73 and 2 at 3.83 Å) and 2 Te at 3.76 and 3.81 Å", "Rb": "4 Se (1 at 3.41, 1 at 3.46 and 2 at 3.79 Å) and 3 Te (1 at 3.65 and 2 at 3.69 Å)", "Si": "3 Se (1 at 2.22 and 2 at 2.36 Å) and 1 Te at 2.46 Å [SiSe₃Te tetrahedron, angles 94 to 116°]", "Te": "1 Si at 2.46 Å, 3 Rb (1 at 3.65 and 2 at 3.69 Å) and 2 Cs at 3.76 and 3.81 Å", "Se1": "2 Si at 2.36 Å (86° apart), 2 Rb at 3.79 Å and 2 Cs at 3.83 Å", "Se2": "1 Si at 2.22 Å, 2 Rb at 3.41 and 3.46 Å and 3 Cs (1 at 3.61 and 2 at 3.73 Å)"}, "shortest_distances_of_other_pairs_Å": {"Si–Si": 3.21}, "lowest_mixture_of_other_formulas": [{"formula": "CsRbSiSe3", "space_group": "C2/m", "share_of_atoms": 0.667, "formation_energy_eV_per_atom": -1.169, "structure_is_from": "OQMD"}, {"formula": "Rb3SiTe3", "space_group": "C2/m", "share_of_atoms": 0.13, "formation_energy_eV_per_atom": -0.982, "structure_is_by_analogy": true}, {"formula": "Cs4Si2Te7", "space_group": "C2/c", "share_of_atoms": 0.12, "formation_energy_eV_per_atom": -0.796, "structure_is_by_analogy": true}, {"formula": "Cs2Si2Te5", "space_group": "C2/c", "share_of_atoms": 0.083, "formation_energy_eV_per_atom": -0.623, "structure_is_by_analogy": true}], "energy_above_that_mixture_meV_per_atom": 1}, "notes_on_the_results": {"notes": ["Through its 1 Te and 3 Se, Si shares an edge with 1 Si. That count leaves out Cs and Rb.", "The formation energy is relative to bcc Cs, bcc Rb, diamond Si, trigonal Te and trigonal Se.", "No moments survive from a start with parallel spins.", "The band gap is indirect, from the zone-boundary point k = (1, 0, 0) to the zone-boundary point k = (1, 0, −0.5). The least direct gap lies at the zone-boundary point k = (1, 0, −0.5). Here k is in the reciprocal axes of the conventional cell."], "on_the_method": {"known_error": "On compounds with a large volume per atom in our tests, it missed measured formation enthalpies by 0.06 eV per atom and volumes by 1.7% on average. Its competing phases and elements may have used any of our builds. Put on one zero, their energies agreed within 0.13 meV per atom in nine of ten, but about one magnetic run in fifty ended in another state."}}, "run_times": {"relaxation_and_ground_state": ["The learned potential PET-MAD, first guess at the structure, which DFT may not use (12 atoms): 17 s on 4 vCPUs (AMD EPYC).", "r²SCAN+rVV10 single point, 2 runs (12 atoms): 11 s (18 k-points) and 28 s (24 k-points, spin-polarised) on 4 vCPUs (Intel Xeon).", "r²SCAN+rVV10 relaxation, 2 runs (12 atoms): 8 s (100 k-points, 2 steps) and 10 s (24 k-points, 7 steps) on 16 vCPUs (AMD EPYC).", "r²SCAN+rVV10 single point with band energies, 2 runs (12 atoms, 24 k-points): 8 s (bands at 22 k-points) and 13 s (bands at 67 k-points) on 16 vCPUs (Intel Xeon).", "r²SCAN+rVV10+SOC single point with band energies (12 atoms, 18 k-points, bands at 10 k-points): 10 s on 16 vCPUs (AMD EPYC).", "Together these used 17 vCPU-minutes."]}}